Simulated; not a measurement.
{"formula": "Y4FeGa", "space_group": "P-1", "property": "magnetic ground state among collinear orders", "method": {"name": "r²SCAN", "program": "dft", "known_error": "On metals of V to Ni other than oxides and halides in our tests, it told rightly whether a magnet has a net moment or is an antiferromagnet in 82 of 96, made strong magnets' net moments 14% too large on average, and gave moments to 13 of 22 that have no magnetic order. Its competing phases and elements may have used any of our builds. Put on one zero, their energies agreed within 0.13 meV per atom in nine of ten, but about one magnetic run in fifty ended in another state."}, "notes": ["The moments are spins alone, and a site's is that within a sphere whose radius is about 0.4 of its atom's shortest bond.", "A label such as Y4 counts that element's sites, in the structure's order.", "r²SCAN puts the magnetic metals Cr, Fe and Co too low in energy beside many of their compounds, so one that has been made can seem unstable, most of all where that element is among its competing phases.", "Plain r²SCAN's moments in the antiferromagnetic metals that we tested were about right where the measured ones are large, but 1 to 2 μB too high where those are about 2 μB or less. Plain r²SCAN also gives moments, small or large, to many metals that have no magnetic order."], "caution": "Some of these results are doubtful; see the notes after them.", "values": {"magnetic_order": "antiferromagnetic", "kind_of_order_is_decided_in_this_method": true, "net_moment_μB_per_formula_unit": 0.0, "site_moments_μB": {"Y4": [0.12, -0.12], "Y1": [0.22, -0.22], "Y2": [0.15, -0.15], "Y3": [0.22, -0.22], "Fe": [2.44, -2.44], "Ga": [0.05, -0.05]}, "list_of_orders_from_another_structure_or_filling": [{"order": "the ground state's order (spins opposed in none of the Fe–Fe pairs at 3.09 Å and half at 7.58 Å)", "energy_meV_per_magnetic_atom": -53}, {"order": "spins opposed in none of the Fe–Fe pairs at 3.09 Å and all at 7.58 Å", "energy_meV_per_magnetic_atom": -42}, {"order": "parallel spins on Fe", "energy_meV_per_magnetic_atom": 0}, {"order": "spins opposed in half of the Fe–Fe pairs at 3.09 Å and all at 7.58 Å", "energy_meV_per_magnetic_atom": 65}, {"order": "spins opposed in all of the Fe–Fe pairs at 3.09 Å and all at 7.58 Å", "energy_meV_per_magnetic_atom": 94}]}, "structure": {"cell": {"a": 6.083, "b": 7.472, "c": 7.879, "alpha": 112.68, "beta": 101.65, "gamma": 96.79}, "sites": [["Y", "2i", 0.0254, 0.2698, 0.4358], ["Y", "2i", 0.0962, 0.2239, 0.8594], ["Y", "2i", 0.4077, 0.6138, 0.2798], ["Y", "2i", 0.4382, 0.0754, 0.2088], ["Fe", "2i", 0.2974, 0.9987, 0.4965], ["Ga", "2i", 0.2387, 0.638, 0.8851]], "relaxed_in": "r²SCAN", "starting_structure": "a calculated one from the Alexandria database"}, "ground_state": {"method": "r²SCAN", "program": "dft", "energy_above_hull_meV_per_atom": 110}, "notes_on_the_results": {"notes": ["By their coarse meshes of k-points, the list's energies can be several meV off.", "The runs in the list of orders had another structure, spin state or filling of the orbitals than the ground state, so their energies don't measure the coupling of its spins.", "The crystal's relaxation began in space group C2/c with 12 atoms in the primitive cell, and didn't keep that symmetry.", "Spins are parallel out to 6.08 Å, and opposed in all of the Fe–Fe pairs at 7.47 Å and in all at 7.58 Å. The spins form alternating (010) layers, 6.7 Å apart.", "This is the lowest state found from ten collinear starts. The list's distances and energies, per Fe, are from rougher runs with fewer k-points, on the structure to which parallel spins first relaxed. With the two compared states relaxed and with the full k-points, this state lies 39 meV per Fe below parallel spins. The list leaves out further states, from +69 up.", "Parallel spins gain 88 meV per Fe by a distortion that changes the crystal's symmetry, to which an opposed order led, and the comparison allows for that."]}}